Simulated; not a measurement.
{"formula": "V4Mo", "space_group": "R-3m", "property": "relaxed structure and formation energy", "method": {"name": "r²SCAN", "program": "dft", "known_error": "On magnetic metals in our tests, it missed measured formation enthalpies by 0.08 eV per atom and volumes by 2% on average. Its competing phases and elements may have used one too. Put on one zero, their energies agreed within 0.13 meV per atom in nine of ten, but about one magnetic run in fifty ended in another state."}, "notes": ["A learned potential took the relaxation's first steps, and DFT finished it. No distortion of lower symmetry was looked for, except any that an order of spins or orbitals brings, so the crystal may be unstable against one.", "The hull is built from a list of measured and predicted phases of these elements, in the same method. Most of those were relaxed by a learned potential and then loosely by DFT, which in a few left the potential's cell as it was.", "In our tests the cohesive energies of 22 transition metals missed by 0.4 eV per atom on average, and a compound carries its elements' errors in proportion.", "The states at the Fermi level are averaged over about 0.1 eV.", "A label such as V1 counts that element's sites, in the structure's order.", "The formation energy is relative to bcc V and bcc Mo.", "Our list of phases has no other structure of this formula, so none was compared."], "caution": "Some of these results are doubtful; see the notes after them.", "values": {"formation_energy_eV_per_atom": -0.067, "energy_above_hull_meV_per_atom": 6, "cohesive_energy_eV_per_atom": 4.93, "band_gap_eV": 0.0, "states_at_fermi_level_per_eV_per_atom": 1.25, "unenhanced_sommerfeld_coefficient_mJ_per_K2_per_mol_of_atoms": 2.95, "density_g_per_cm3": 7.27, "volume_Å3_per_atom": 13.69, "magnetic_order": "antiferromagnetic", "kind_of_order_is_decided_in_this_method": false, "net_moment_μB_per_formula_unit": 0.0, "dimensions_of_bonding": 3, "is_polar": false, "nearest_neighbours_Å": {"V–Mo": 2.57, "V–V": 2.57}, "neighbours": {"V1": "10 V at 2.57 to 2.98 Å and 4 Mo (1 at 2.57 and 3 at 3.05 Å)", "V2": "3 Mo at 2.61 Å and 11 V at 2.62 to 3.02 Å", "Mo": "14 V (2 at 2.57, 6 at 2.61 and 6 at 3.05 Å)"}, "lowest_mixture_of_other_formulas": [{"formula": "V14Mo", "space_group": "P-1", "share_of_atoms": 0.6, "formation_energy_eV_per_atom": -0.04, "structure_is_from": "our own calculations"}, {"formula": "V3Mo2", "space_group": "R-3m", "share_of_atoms": 0.4, "formation_energy_eV_per_atom": -0.121, "structure_is_by_analogy": true}], "energy_above_that_mixture_meV_per_atom": 6}, "structure": {"cell": {"a": 4.247, "c": 13.147}, "sites": [["V", "6c", 0, 0, 0.1954], ["V", "6c", 0, 0, 0.4004], ["Mo", "3a", 0, 0, 0]], "relaxed_in": "r²SCAN", "before_relaxation": {"source": "a guess, made by putting other elements into another crystal's structure, and relaxing or resizing it with learned potentials", "space_group": "R-3m", "cell": {"a": 4.27, "c": 13.014}, "sites": [["V", "6c", 0, 0, 0.1963], ["V", "6c", 0, 0, 0.401], ["Mo", "3a", 0, 0, 0]]}}, "notes_on_the_results": {"notes": ["The relaxed crystal is itself among the listed phases, one built by analogy with a form of V₄W.", "The magnetic order is undecided, since the lowest states are too close to rank with confidence. DFT often gives a metal weak moments that the real one lacks, so this one's may not be real."]}, "run_times": {"relaxation_and_ground_state": ["The learned potential PET-OMat, first guess at the structure, which DFT may not use (5 atoms): 10 s on 4 vCPUs (AMD EPYC).", "r²SCAN single point, 13 runs: from 5 s (5 atoms, 675 k-points, light settings) to 30 s (5 atoms, 1,600 k-points, spin-polarised) on 4 vCPUs (AMD EPYC), summing to 3.3 min.", "r²SCAN single point, 2 runs (10 atoms, spin-polarised): 15 s (350 k-points, light settings) and 19 s (800 k-points) on 16 vCPUs (AMD EPYC).", "r²SCAN relaxation (5 atoms, 675 k-points, 8 steps): 12 s on 4 vCPUs (AMD EPYC).", "r²SCAN relaxation (5 atoms, 1,600 k-points, 5 steps): 9 s on 16 vCPUs (AMD EPYC).", "r²SCAN single point with band energies (10 atoms, 800 k-points, bands at 180 k-points, spin-polarised): 25 s on 16 vCPUs (AMD EPYC).", "Together these used 33 vCPU-minutes."]}}